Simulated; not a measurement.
{"series": "addition to dangling bonds, as the site's atoms change (reaction: SnCl₂(g) → SnCl₂*; crystal: Si; face: (001)-2×1; cover of the other sites: Cl; site: the two atoms of one dimer)", "what_changes": "the site's atoms", "about": "These values are gathered from the members' own records, and the series may have further members that aren't given here. A pair of members is compared in the methods that have both. The methods disagree on it if two put it in opposite orders, each by more than any stated margin, and it's otherwise too close to tell if one is within that margin. Signs are counted likewise. A percentage is null where the mean size is within the margin. Agreement between methods doesn't show that they're right.", "quantities": [{"quantity": "the reaction energy, in eV", "methods_and_checks": ["Plane-wave PAW DFT on slabs in VASP 6.6.1, with no zero-point terms. A learned potential proposed the structures, r²SCAN+rVV10 converged them, and any other method is a single point on those. This sort of step missed our check against measurements. Against the measured activation energy of acetylene's sticking on Si(001), with zero-point terms added and the lowest of our mechanisms, r²SCAN+rVV10 was 0.50 eV too low (311% of its size). On the same structures the error was 0.48 eV (302%) in HSE06-D3(BJ), 0.41 eV (255%) in rev-vdW-DF2, 0.01 eV (6%) in RPBE. An apparent activation energy of sticking is only a rough measure of the saddle's energy from the gas. These checks, and any counts of repeated searches, are from calculations in our DFT code, another code. On our DFT code's structures for 81 cases, VASP's barriers and energies differed from that code's by a mean 0.016 eV in r²SCAN+rVV10 (1.4% of their mean size), by 0.009 eV or less in HSE06-D3(BJ) and RPBE (under 1%), and by 0.031 eV in rev-vdW-DF2 (3%). In the 38 quickest of 64 cases that were repeated whole, r²SCAN+rVV10's values differed by a median 0.013 eV (1%). But three of those searches ended with another path or site, and had values up to fourfold, or 1.5 eV, apart. RPBE has no dispersion term, so can put a state that dispersion binds, as it does a large adsorbed molecule, far too high. The methods' agreement is therefore also counted without it. A value “on a cluster” is a hybrid's on the slab, corrected to the named method on a cluster that is cut from it, and so isn't independent of that hybrid's."], "members": [{"member": "at the two atoms of one dimer (bare Ge and bare Ge)", "r²SCAN+rVV10": -1.12, "HSE06-D3(BJ)": -1.18, "rev-vdW-DF2": -0.75, "RPBE": 0.07, "ωB97M-V on a cluster": -0.91}, {"member": "at the two atoms of one dimer (bare Si and bare Si)", "r²SCAN+rVV10": -1.35, "HSE06-D3(BJ)": -1.42, "rev-vdW-DF2": -1.01, "RPBE": -0.23, "ωB97M-V on a cluster": -1.16}], "agreement": {"margin": 0.03, "all methods but RPBE and ωB97M-V on a cluster": {"on_each_member's_sign": {"agree": 2, "disagree": 0}, "on_each_pair's_order": {"agree": 1, "disagree": 0}}, "all methods": {"on_each_member's_sign": {"agree": 1, "disagree": 1}, "on_each_pair's_order": {"agree": 1, "disagree": 0}}, "HSE06-D3(BJ) against r²SCAN+rVV10": {"on_each_member's_sign": {"agree": 2, "disagree": 0}, "on_each_pair's_order": {"agree": 1, "disagree": 0}, "mean_difference": -0.065, "mean_absolute_difference_as_percent_of_the_mean_size": 5.3, "mean_absolute_difference_in_changes_between_members_as_percent_of_their_mean_size": 4.3}, "rev-vdW-DF2 against r²SCAN+rVV10": {"on_each_member's_sign": {"agree": 2, "disagree": 0}, "on_each_pair's_order": {"agree": 1, "disagree": 0}, "mean_difference": 0.355, "mean_absolute_difference_as_percent_of_the_mean_size": 28.7, "mean_absolute_difference_in_changes_between_members_as_percent_of_their_mean_size": 13.0}, "RPBE against r²SCAN+rVV10": {"on_each_member's_sign": {"agree": 1, "disagree": 1}, "on_each_pair's_order": {"agree": 1, "disagree": 0}, "mean_difference": 1.16, "mean_absolute_difference_as_percent_of_the_mean_size": 93.5, "mean_absolute_difference_in_changes_between_members_as_percent_of_their_mean_size": 30.4}, "ωB97M-V on a cluster against r²SCAN+rVV10": {"on_each_member's_sign": {"agree": 2, "disagree": 0}, "on_each_pair's_order": {"agree": 1, "disagree": 0}, "mean_difference": 0.2, "mean_absolute_difference_as_percent_of_the_mean_size": 16.2, "mean_absolute_difference_in_changes_between_members_as_percent_of_their_mean_size": 8.7}}}]}